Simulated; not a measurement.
{"material": "α-In₂Se₃-type In₂S₃ (fourfold side up) on α-In₂Se₃-type In₂S₃ (fourfold side down), antiparallel, with added electrons or holes", "series": ["α-In₂Se₃-type In₂S₃ (fourfold side up) on α-In₂Se₃-type In₂S₃ (fourfold side down), antiparallel: the density of added electrons changes"], "method": "Plane-wave PAW DFT in VASP, for free-standing layers, in r²SCAN+rVV10, rev-vdW-DF2, rev-vdW-DF2 with spin–orbit coupling and LDA at 380 eV and 24×24 k-points. Each method's structures were relaxed with no field or carriers, and their atoms are held, so only the electrons respond. Electrons are added, or for a negative density taken away, with Fermi–Dirac fillings at 300 K and a truncated Coulomb interaction. So their field is the same on both sides, as between two distant, equal gates. A point is null where that field would pull the electrons out into the vacuum. Energies are the electrons' free energies. There is no magnetism, and spin–orbit coupling only where it's named, though it can decide which valleys the carriers fill. VASP's BRMIX warning comes at the first mixing, since the runs start from neutral atoms. At +0.3 and +1×10¹³ electrons/cm² the carriers can fill light pockets, so all but the energies are from 42×42 k-points. Each layer's type of structure is assumed, and it may never have been made in that form. The FFT grids are set by hand, so that compared runs share them, and VASP warns wherever one is under its accurate size.", "definitions": "A stacking's letters are its planes' sites from the bottom, with capitals for the anions and a space between layers. Two layers are parallel if the sites run the same way from the first plane of each to its second. In the eclipsed stacking the facing anions lie over each other, and the hollow ones are a third and two thirds of the cell's long diagonal from it. The bridge lies midway between the hollows. The second hollow is the first's mirror image, with the opposite steps. The potential's step is the electrostatic potential in the vacuum above less that below, and so is positive where the dipole points up. With carriers, each side's sloping potential is carried on to the plane midway between the outermost atoms. Each list runs over the stated points.", "known_errors": ["Against measurements, r²SCAN+rVV10's mean absolute error, as a share of their mean, is 38% for the steps of MoS₂'s and WSe₂'s bilayers with up to 5×10¹² carriers/cm² (Deb et al., arXiv:2206.12215; 9 values, mostly too high; 82% in changes between like cases, with 8 of 13 the right way; mark missed). The marks are our own, and were set beforehand. In rev-vdW-DF2 with spin–orbit coupling the error is 52%, with 13 of those changes the right way. Those devices had one gate, where this calculation has two, and their authors warn that the probe underestimates the step under a gate.", "With the atoms held, the lattice's own response is missing."], "added_electrons_1e13_per_cm2": [-3, -1, -0.3, 0, 0.3, 1, 3], "first hollow (AbBcA BaCcB)": {"potential's_step_mV": {"r²SCAN+rVV10": [-2.2, -2.9, -3.2, -3.3, -2.0, 0.5, 1.8], "LDA": [15.0, 16.8, 17.5, 17.8, 16.7, 14.7, 11.4]}, "carriers'_share_on_each_layer_from_the_bottom": {"r²SCAN+rVV10": [[0.5, 0.5], [0.5, 0.5], [0.5, 0.5], null, [0.52, 0.48], [0.51, 0.49], [0.5, 0.5]], "LDA": [[0.51, 0.49], [0.51, 0.49], [0.51, 0.49], null, [0.49, 0.51], [0.49, 0.51], [0.49, 0.51]]}, "Fermi_level_over_the_carriers'_band_edge_meV": {"r²SCAN+rVV10": [41.0, 71.0, 103.0, null, 20.0, 97.0, 248.0], "LDA": [30.0, 61.0, 93.0, null, 27.0, 112.0, 295.0]}}, "energies_meV_per_cell": {"the bridge over the first hollow (AbBcA BaCcB)": {"r²SCAN+rVV10": [21.29, 21.49, 21.49, 21.48, 21.49, 21.48, 21.13], "LDA": [23.34, 23.0, 22.79, 22.69, 22.7, 22.69, 22.31]}}, "r²SCAN+rVV10_structure_of_the_first_hollow": {"cell_A": [[3.3495, -1.9338, 0.0], [3.3495, 1.9338, 0.0], [0.0, 0.0, 30.0]], "fractional_positions": {"S": "0.0000 0.0000 0.2382; 0.3333 0.3333 0.3559; 0.0000 0.0000 0.4502; 0.3333 0.3333 0.5498; 0.6667 0.6667 0.6441; 0.3333 0.3333 0.7618", "In": "0.3333 0.3333 0.2765; 0.6667 0.6667 0.4102; 0.0000 0.0000 0.5898; 0.6667 0.6667 0.7235"}}, "run_times": ["r²SCAN+rVV10 relaxation in VASP, 2 runs (5 atoms): 184 to 215 s each on 8 vCPUs (AMD EPYC).", "r²SCAN+rVV10 relaxation in VASP, 2 runs (10 atoms): 567 to 820 s each on 16 vCPUs (AMD EPYC).", "r²SCAN+rVV10 single point with carriers in VASP, 16 runs (10 atoms): 232 to 1,992 s each on 32 vCPUs (AMD EPYC, Intel Xeon).", "rev-vdW-DF2 relaxation in VASP, 2 runs (5 to 10 atoms): 187 to 521 s each on 8 vCPUs (AMD EPYC).", "rev-vdW-DF2 relaxation in VASP (10 atoms): 442 s on 16 vCPUs (AMD EPYC).", "rev-vdW-DF2 single point with carriers in VASP, 16 runs (10 atoms): 116 to 566 s each on 32 vCPUs (AMD EPYC, Intel Xeon).", "rev-vdW-DF2 single point with carriers and spin–orbit coupling in VASP, 9 runs (10 atoms): 693 to 3,148 s each on 32 vCPUs (AMD EPYC, Intel Xeon).", "LDA relaxation in VASP, 2 runs (5 to 10 atoms): 60 to 303 s each on 8 vCPUs (AMD EPYC, Intel Xeon).", "LDA relaxation in VASP (10 atoms): 430 s on 16 vCPUs (AMD EPYC).", "LDA single point with carriers in VASP, 16 runs (10 atoms): 91 to 419 s each on 32 vCPUs (AMD EPYC, Intel Xeon)."]}